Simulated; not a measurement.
{"molecule": "SnH(OMe)", "what": "The cross section and rate for the ionisation of hydrido(methoxo)tin by electrons, with its polarisability, in the gas", "formula": "CH4OSn", "ligands": {"OMe": "methoxo"}, "about": "Each species is calculated as one molecule in vacuum, in its lowest form found. Molecules are chosen to fill series, and some have never been made.", "series": ["The ions of MH(OMe), in the gas", "The ions of Sn(OMe)X, in the gas", "The ions of SnHX, in the gas", "The ions of SnHₙ(OMe), in the gas", "The ions of SnH₂₋ₙ(OMe)ₙ, in the gas", "The ions of SnH(OMe)ₙ, in the gas"], "method": {"structure": "The lowest form found of the neutral, a singlet, from starts that the learned potential OrbMol-v2 proposed. It was relaxed in ωB97X-D3(BJ), in PySCF.", "cross_section": "The binary-encounter-Bethe (BEB) model of Kim and Rudd (Phys. Rev. A 50, 3954), a formula with no fitted constant, on the binding and kinetic energies of Hartree–Fock orbitals from PySCF 2.15.1. Those are in def2-TZVP. The level with the largest share (94%) of the orbital that ωB97X-D3(BJ)'s ion lacks is moved to ωB97M-V's vertical ionisation energy, as is any that lies above that, and the others keep Hartree–Fock's energies, which are often too deep. The rates depend strongly on those levels, so they're rougher than the peak. It's the total over all the ions that a collision gives, but leaves out excitation followed by autoionisation. Orbitals of like energies are listed together. Atoms beyond Ne have that basis uncontracted, and SBKJC core potentials, after Huo and Kim (Chem. Phys. Lett. 319, 576). Ionisation from those cores is left out.", "on_G₀W₀'s_levels": "The same sum, on ωB97X-D3(BJ)'s orbitals in that basis, with their binding energies from PySCF's G₀W₀ (density-fitted, by analytic continuation), and with no level moved. Each estimates a band of the photoelectron spectrum, without spin–orbit coupling, though beyond about 20 eV a real band often breaks up into satellites. Levels that DFT puts deeper than 40 eV only keep DFT's energies, and are marked so. A level's make-up is Löwdin's, in the free atoms' orbitals.", "dipole_and_polarisability": "ωB97M-V without its VV10 term, in PySCF, with all electrons in x2c-TZVPPall and diffuse functions. The polarisability is the electronic part alone, from the dipole in small static fields."}, "checks_against_measurements": ["On 13 measured peak cross sections of main-group molecules (etchants, CO2 and halides of Si, Ga, Ge and Sn), BEB on Hartree–Fock's levels is off by a mean of 1.54 Å² (20.6%), and it misses the limits that were set beforehand (20% in values, 50% in their differences, and 85% of those with the right sign). Its mean signed error is -9.8%, and its largest is 3.71 Å². Its differences between related molecules are 38% off, and 10 of the 11 that are clearly not zero have the right sign. On those 13, BEB on G₀W₀'s levels is off by 22.7%, and misses the limits too. On 7 more (alcohols, oxides of nitrogen and C2H2), which are too few to judge, the two are off by 12.5% and 20.6%, or 16.1% and 19.5% with a rough value for SiMe4.", "The rates, and the cross sections away from the peak, aren't checked.", "On 240 measured photoelectron bands up to 20 eV, of 50 small closed-shell molecules with no metal (matched in order), G₀W₀ is off by a mean of 0.24 eV (1.6%) and at most 1.0 eV, which passes the limit of 3% that was set beforehand. On 58 measured first bands of closed shells, many with heavy atoms, G₀W₀ is off by a mean of 0.15 eV (1.3%) and at most 0.5 eV, which passes the limit of 3% that was set beforehand. Radicals' aren't checked.", "On 16 measured polarisabilities (of hydrides, halides, three metallocenes and OsO4), ωB97M-V is off by a mean of 0.31 Å³ (3.6%), which passes the limit of 6% that was set beforehand, as do its trends. It had no case like this one, so this counts as unchecked."], "vertical_ionisation_energy_eV": {"ωB97M-V": 9.07, "PBE0-D3(BJ)": 8.95, "r²SCAN-D4": 8.87, "B2GP-PLYP-D3(BJ)": 9.01, "CCSD(T)": 9.1}, "Hartree–Fock_orbitals_[binding_eV,kinetic_eV,electrons]": [[9.0, 12.7, 2, "moved to the ionisation energy"], [11.6, 48.5, 4], [14.2, 24.1, 2], [16.0, 40.0, 2], [16.3, 33.0, 2], [17.9, 30.4, 2], [24.4, 41.3, 2], [35.3, 69.1, 2], [306.3, 436.0, 2], [558.5, 794.5, 2]], "BEB_cross_section_Å²": {"10 eV": 0.249, "12 eV": 0.836, "15 eV": 1.98, "20 eV": 3.97, "30 eV": 6.66, "50 eV": 8.58, "70 eV": 8.86, "100 eV": 8.46, "200 eV": 6.57, "500 eV": 3.8, "1000 eV": 2.29}, "its_peak": {"eV": 68, "Å²": 8.86}, "BEB_rate_coefficient_for_Maxwellian_electrons_m³_per_s": {"kT = 2 eV": {"value": 4.1e-16, "with_the_methods'_highest_and_lowest_ionisation_energies": [4e-16, 4.6e-16]}, "kT = 3 eV": {"value": 2.8e-15, "with_the_methods'_highest_and_lowest_ionisation_energies": [2.7e-15, 3e-15]}, "kT = 5 eV": {"value": 1.5e-14, "with_the_methods'_highest_and_lowest_ionisation_energies": [1.5e-14, 1.6e-14]}, "kT = 10 eV": {"value": 7e-14, "with_the_methods'_highest_and_lowest_ionisation_energies": [7e-14, 7.2e-14]}}, "on_G₀W₀'s_levels": {"G₀W₀_levels_[binding_eV,kinetic_eV,electrons,make-up]": [[9.1, 13.8, 2, "46% Sn 5p, 24% H 1s"], [10.5, 51.1, 4, "68% O 2p"], [13.5, 27.8, 2, "28% H 1s, 23% Sn 5s"], [14.9, 37.5, 2, "40% C 2p, 31% O 2p"], [15.1, 31.9, 2, "50% C 2p, 25% H 1s"], [16.5, 28.1, 2, "31% Sn 5s, 31% O 2p"], [21.8, 42.8, 2, "36% C 2s, 31% H 1s"], [29.9, 69.2, 2, "65% O 2s"], [280.3, 435.6, 2, "99% C 1s", "DFT's"], [522.4, 793.9, 2, "100% O 1s", "DFT's"]], "BEB_cross_section_Å²": {"10 eV": 0.219, "12 eV": 1.0, "15 eV": 2.26, "20 eV": 4.56, "30 eV": 7.47, "50 eV": 9.52, "70 eV": 9.77, "100 eV": 9.3, "200 eV": 7.18, "500 eV": 4.14, "1000 eV": 2.49}, "its_peak": {"eV": 66, "Å²": 9.78}, "BEB_rate_coefficient_for_Maxwellian_electrons_m³_per_s": {"kT = 2 eV": 4.6e-16, "kT = 3 eV": 3.1e-15, "kT = 5 eV": 1.7e-14, "kT = 10 eV": 7.9e-14}, "agreement": "Its first level, at 9.14 eV, is 1% above ωB97M-V's vertical ionisation energy. Its peak is 10% above that on Hartree–Fock's levels, and its rate at kT = 3 eV is 14% above theirs."}, "in_ωB97M-V": {"dipole_moment_D": 1.0, "mean_polarisability_Å³": 9.2}, "atoms_in_ωB97X-D3(BJ)_Å": "Sn 0.000 0.000 0.000; H -0.490 -1.246 1.179; C 0.593 1.058 2.778; O 0.617 1.253 1.381; H 0.173 0.081 3.051; H -0.011 1.840 3.251; H 1.610 1.124 3.180", "run_times": ["ωB97X-D3(BJ) relaxations of a neutral species, with its vibrations, and its single points in four functionals and with spin–orbit coupling, and its ions at that structure, its Hartree–Fock orbitals and its dipole in small fields, in PySCF (7 atoms): 229 s on 4 vCPUs (AMD EPYC).", "ωB97X-D3(BJ) single points of a neutral and its cation, with the neutral's Hartree–Fock orbitals and G0W0 levels, in PySCF (7 atoms): 31 s on 4 vCPUs (Intel Xeon)."]}